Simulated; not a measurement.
{"formula": "CsAgScTe3", "space_group": "P2_1/m", "property": "plasma frequency and Fermi velocity", "method": {"name": "r²SCAN+rVV10", "program": "The DFT code and BoltzTraP2 26.3.1", "known_error": "In our tests on 28 metals, its plasma frequencies missed the measured ones by 13% in the median and were mostly too high, most of all in the magnets Fe and FeSn, at 1.7 and 2.6 times the measured."}, "notes": ["BoltzTraP2 interpolated the bands from 1038 irreducible k-points. The sums over the Fermi surface are at 300 K, without spin–orbit coupling. The plasma frequency is Drude's, unscreened. All electrons are taken to have one mean free path λ, which isn't calculated. Correlations that make electrons heavier are left out."], "structure": {"cell": {"a": 9.95, "b": 4.164, "c": 10.914, "beta": 115.24}, "sites": [["Cs", "2e", 0.2225, 0.25, 0.2581], ["Ag", "2e", 0.0713, 0.25, 0.6009], ["Sc", "2e", 0.6754, 0.25, 0.1457], ["Te", "2e", 0.1306, 0.25, 0.8733], ["Te", "2e", 0.5311, 0.25, 0.8498], ["Te", "2e", 0.7584, 0.25, 0.4371]], "relaxed_in": "r²SCAN+rVV10", "starting_structure": "a calculated one from the Alexandria database"}, "values": {"plasma_frequency_eV": 2.13, "rms_fermi_velocity_1e5_m_per_s": 4.68, "resistivity_times_mean_free_path_1e-16_ohm_m2": 52.2, "lowest_plasma_frequency_eV": 0.21, "highest_plasma_frequency_eV": 2.97, "resistivity_times_mean_free_path_along_best_axis_1e-16_ohm_m2": 27.1, "resistivity_times_mean_free_path_along_worst_axis_1e-16_ohm_m2": null}, "ground_state": {"method": "r²SCAN+rVV10", "program": "dft", "energy_above_hull_meV_per_atom": 34, "magnetic_order": "none"}, "notes_on_the_results": {"notes": ["The plasma frequency is 2.97 eV along b, 2.18 along [101] and 0.21 at 6° from [10−1], with a root mean square of 2.13. On their own k-mesh, these sums have 0.27 states per eV and atom at the Fermi level.", "The resistivity times λ is 27.1 × 10⁻¹⁶ Ω m² along b, 49.0 along [101] and 4000 at 6° from [10−1], with a harmonic mean of 52.2. A product of over 999 isn't given as a value, since it is only rough, and the k-mesh's noise can make it far too low."]}, "run_times": {"this_property": ["r²SCAN+rVV10 single point with band energies, 7 runs (12 atoms, 120 k-points): from 8 s (bands at 59 k-points) to 71 s (bands at 384 k-points) on 16 vCPUs, summing to 4.4 min.", "BoltzTraP2, band interpolation and Boltzmann transport, 4 runs (12 atoms, 6 bands): from 2 s (59 irreducible k-points) to 8 s (1,038 irreducible k-points) on 4 vCPUs (AMD EPYC), summing to 16 s.", "Together these used 72 vCPU-minutes."]}}